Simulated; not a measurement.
{"formula": "ErNiSn", "space_group": "Pnma", "property": "Mössbauer parameters", "of": {"nucleus": "119Sn"}, "method": {"name": "r²SCAN", "program": "our DFT code", "known_error": "In our tests its isomer shifts missed 27 measured ones by 0.12 mm/s on average, and its splittings were typically a quarter off, and too large for tin(II)."}, "notes": ["The parameters are for atoms at rest. Velocities are for the γ ray of 23.87 keV. The splitting has the sign of eQVzz, for the excited level's tabulated quadrupole moment Q of −132 mb (Stone, IAEA, INDC(NDS)-0833, 2021).", "The isomer shift is against CaSnO₃ or SnO₂, from the density at the nucleus by a straight line that is fitted to the measured shifts of 27 sites. How well it ranks similar crystals hasn't been tested. Any hyperfine field from the 4f moments of Er is left out.", "Spin–orbit coupling is left out, which can move the gradients at and beside Sn. In our tests it moved some heavy elements' by next to nothing, and Bi's in Bi₂Se₃ by over half.", "The remaining notes are on the crystal's structure and ground state.", "Er is calculated as trivalent, with its 4f electrons held in the core, so their moment and levels are left out. Its PAW file is pslibrary's, regenerated with an added f projector that was set by agreement with VASP.", "The ground state's values with spin–orbit coupling are our DFT code's without it, plus the changes that VASP finds in r²SCAN, since our DFT code can't add it with our PAW files that hold 4f electrons in the core."], "caution": "The crystal's structure or ground state is in some doubt; see the notes after the results.", "structure": {"cell": {"a": 7.029, "b": 4.426, "c": 7.588}, "sites": [["Er", "4c", -0.0134, 0.25, 0.2032], ["Ni", "4c", 0.2011, 0.25, 0.5842], ["Sn", "4c", 0.3092, 0.25, 0.9129]], "relaxed_in": "r²SCAN", "starting_structure": "a measured one from the Crystallography Open Database"}, "values": {"sites": {"Sn": {"isomer_shift_mm_per_s": 1.63, "quadrupole_splitting_mm_per_s": -0.88, "Vzz_1e21_V_per_m2": 10.6, "asymmetry": 0.08, "Vzz_axis": "at 85° to its shortest bond (to Ni)"}}}, "ground_state": {"method": "r²SCAN", "program": "our DFT code", "energy_above_hull_meV_per_atom": 0, "magnetic_order_without_4f_moments": "none"}, "notes_on_the_results": {"notes": ["By Löwdin's projections, Sn's valence shell holds 1.34 s and 3.26 p electrons, of which the p orbital along the axis of Vzz holds 1.04 electrons, and the two across it 1.11 each on average. These counts move charge from anions to cations, so they compare only between sites with like neighbours, and to about 0.03 electron. In our tests an imbalance of under 0.2 electron followed the gradient poorly. In a few test crystals an s electron was worth about +3.6 mm/s of shift, and a p electron −0.4.", "The remaining notes are on the crystal's structure and ground state.", "Learned potentials relaxed some other structures of this formula and put them higher, and DFT didn't calculate them, so one may still be lower."]}, "run_times": {"this_property": ["Our DFT code, r²SCAN single point with electric field gradients, 2 runs (12 atoms): 16 s (400 k-points) and 23 s (792 k-points) on 16 vCPUs (AMD EPYC).", "Our DFT code, r²SCAN single point (12 atoms, 400 k-points): 22 s on 16 vCPUs (AMD EPYC).", "Together these used 16 vCPU-minutes."]}}